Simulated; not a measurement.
{"formula": "Cu2ZnSiSe2S2", "space_group": "Fmm2", "property": "dielectric response", "method": {"name": "r²SCAN perturbation theory, at 0 K", "program": "dft"}, "notes": ["In our tests on crystals that have gaps under 1.5 eV and no Pb or Bi, the electronic permittivity was up to 40% off.", "Our six compounds of Cu had electronic permittivities 15 to 38% too high.", "The indices and the reflectance, at normal incidence, hold well below the gap and above the vibrations, and the polarisability is by Clausius and Mossotti's relation. A single permittivity is a mean over directions, and the single index and the reflectance follow from the mean electronic permittivity. The principal indices are listed lowest first, and the birefringence is their spread.", "Tensors have x along a and y in the plane of a and b, and a Born tensor is that of the atom at its site's listed position, with a row for each direction of the field.", "The listed frequencies are harmonic, at Γ and transverse, with each degenerate set given once. Stability away from Γ wasn't calculated.", "The static permittivity is for a cell that keeps its shape, so it leaves out any part from a piezoelectric strain.", "The remaining notes are on the crystal's structure and ground state.", "r²SCAN puts Cu's and Ag's filled d levels too high, so such a compound's gap is typically 0.6 to 1.1 eV too narrow, and can close."], "caution": "Some of these results are doubtful; see the notes after them.", "values": {"static_permittivity": 9.88, "electronic_permittivity": 7.46, "ionic_permittivity": 2.41, "refractive_index": 2.73, "principal_refractive_indices": [2.662, 2.745, 2.788], "birefringence": 0.125, "reflectance_below_the_gap": 0.215, "electronic_polarisability_Å3_per_formula_unit": 25.4, "static_permittivity_tensor": [[10.2, 0, 0], [0, 10.2, 0], [0, 0, 9.22]], "electronic_permittivity_tensor": [[7.09, 0, 0], [0, 7.54, 0], [0, 0, 7.77]], "born_charges_e": [{"site": "Cu", "mean": 0.73, "tensor": [[0.82, 0.17, 0], [-0.08, 0.58, 0], [0, 0, 0.77]]}, {"site": "Zn", "mean": 2.18, "tensor": [[2.44, 0, 0], [0, 2.48, 0], [0, 0, 1.62]]}, {"site": "Si", "mean": 2.85, "tensor": [[2.84, 0, 0], [0, 2.84, 0], [0, 0, 2.86]]}, {"site": "Se", "mean": -1.5, "tensor": [[-0.89, 0, 0], [0, -2.21, -0.24], [0, -0.28, -1.39]]}, {"site": "S", "mean": -1.74, "tensor": [[-2.58, 0, 0.27], [0, -1.03, 0], [0.34, 0, -1.62]]}], "infrared_active_frequencies_cm-1": [72, 74, 105, 110, 118, 166, 169, 174, 208, 213, 213, 278, 281, 281, 313, 395, 454, 458], "permittivity_that_each_adds": [0.14, 0.09, 0.0, 0.01, 0.04, 0.14, 0.18, 0.37, 0.27, 0.06, 0.03, 0.19, 0.02, 0.05, 0.05, 0.26, 0.29, 0.23], "other_optical_frequencies_cm-1": [82, 197, 316], "highest_polar_longitudinal_frequency_cm-1": 483}, "structure": {"cell": {"a": 7.535, "b": 7.652, "c": 10.792}, "sites": [["Cu", "8b", 0.25, 0.25, 0], ["Zn", "4a", 0, 0, 0.2303], ["Si", "4a", 0, 0, 0.7315], ["Se", "8c", 0, 0.2376, 0.8604], ["S", "8d", 0.232, 0, 0.6124]], "relaxed_in": "r²SCAN", "starting_structure": "a calculated one from the Open Quantum Materials Database"}, "ground_state": {"method": "r²SCAN", "program": "dft", "energy_above_hull_meV_per_atom": 14, "magnetic_order": "none"}, "notes_on_the_results": {"notes": ["The k-mesh may be coarse for the vibrations. It wasn't refined further, since a small error in their forces would change the static permittivity by under 4%.", "The least direct gap is only 1.21 eV in r²SCAN, whose gaps are usually too narrow, so the electronic permittivity and the figures that follow from it may be too large. In our tests r²SCAN's ε∞ was 7% above measurement in GaAs, but 29% in Cu₂O, whose band edge has d states.", "Of the 2.41 that the ions add to the mean permittivity, 0.37 comes from the vibration at 174 cm⁻¹ (kinetic energy 45% Cu, 34% Se and 14% Zn), 0.29 from that at 454 cm⁻¹ (60% Si and 40% S) and 0.27 from that at 208 cm⁻¹ (58% Se and 37% Zn). The lowest vibration that adds 0.1 or more is at 72 cm⁻¹ (46% Cu, 24% Zn and 23% Se), and adds 0.14. The polar vibrations' mean frequency, weighted by what each adds and taken over inverse squares, is 167 cm⁻¹.", "The lowest optical vibration's kinetic energy is 46% Cu, 24% Zn and 23% Se, and the highest one's 65% Si and 31% S."], "on_the_method": {"known_error": "In our tests against measurements, in r²SCAN, electronic permittivities over 5, in transition metals' compounds, were typically 16% too high (12 crystals), and static ones under 20 in those compounds were 13% off (10, mostly measured at room temperature)."}}, "run_times": {"this_property": ["r²SCAN DFPT Γ-point phonons, permittivity and Born charges with their ground state (8 atoms, 128 k-points, 432-point k-mesh for the density and further k-points of its own for the field's response): 73 s on 16 vCPUs (AMD EPYC)."]}}